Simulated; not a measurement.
{"formula": "Nb7B4C4", "space_group": "Immm", "property": "optical response and colour of a metal", "method": {"name": "r²SCAN", "program": "dft", "known_error": "In our tests on 21 metals, its reflectance near 633 nm missed the measured one by 4 percentage points in the median, but by 19 to 28 in copper, TiN and AuAl₂, and in an earlier test by 38 in VN."}, "notes": ["The spectrum is that of independent particles, without local fields or spin–orbit coupling. The free electrons' damping isn't calculated, but taken as 0.1 eV. The transitions between bands are smeared by 0.1 eV, and their lifetimes, which would smooth peaks and dips, are left out.", "A reflectance is a flat surface's at normal incidence, and the colour is that of its mirror reflection in daylight. They and ε are means over polarisations. The film is free-standing and has that mean ε, and the sunlight is AM1.5G. The sphere is far smaller than the wavelength, and a value for a range is a mean over photon energy.", "The lowest plasmon is taken as the first energy at which ε₁ rises through zero with an ε₂ under 2, or under 5 if that zero is sharp. The strongest peak of energy loss can lie far higher. Over 8 eV ε₁ often grazes zero, so the plasmon can be many eV wide, and another zero could have counted. Its energy hasn't been tested against measurement."], "structure": {"cell": {"a": 3.15, "b": 3.224, "c": 32.28}, "sites": [["Nb", "2a", 0, 0, 0], ["Nb", "4j", 0.5, 0, 0.0815], ["Nb", "4j", 0.5, 0, 0.2142], ["Nb", "4j", 0.5, 0, 0.3529], ["B", "4i", 0, 0, 0.4717], ["B", "4j", 0.5, 0, 0.4423], ["C", "4j", 0.5, 0, 0.1473], ["C", "4j", 0.5, 0, 0.2849]], "relaxed_in": "r²SCAN", "starting_structure": "a measured one from the Crystallography Open Database"}, "values": {"unscreened_plasma_energy_of_free_electrons_eV": 3.81, "least_unscreened_plasma_energy_over_polarisations_eV": 1.91, "polarisation_of_plasmon_and_onset": "along a", "lowest_plasmon_eV": 23.22, "interband_onset_eV": null, "reflectance_percent": {"450 nm": 53, "550 nm": 57, "633 nm": 56, "650 nm": 56}, "permittivity_at_633_nm": {"ε1": 5.5, "ε2": 34}, "interband_ε2": {"0.5 eV": 44, "0.75 eV": 33, "1 eV": 30, "1.25 eV": 27, "1.5 eV": 26, "2 eV": 33, "3 eV": 20, "5 eV": 12}, "colour_CIELAB": {"L*": 80, "a*": -1, "b*": 3, "C*": 3}, "sunlight_absorbed_by_an_opaque_piece_percent": 43, "daylight_through_a_10_nm_film_percent": 17, "width_of_hyperbolic_range_eV": 0.0, "absorption_of_a_small_sphere_in_water_um2_per_um3": {"400 to 700 nm": 10, "700 to 1350 nm": 4.4}, "mean_interband_ε2_from_800_to_2500_nm": 31}, "ground_state": {"method": "r²SCAN", "program": "dft", "energy_above_hull_meV_per_atom": 0, "magnetic_order": "none"}, "notes_on_the_results": {"notes": ["The free electrons' plasma energy is 3.81 eV (4.6 along a, 4.3 along b and 1.9 along c). The plasmon is given for light polarised along a, where the crystal conducts best. That polarisation's ε₁ first rises through zero at 1.02 eV, but with an ε₂ of 24 that is too damped to count as a plasmon. The lowest zero that is sharp, or has little loss, is the plasmon at 23.22 eV.", "Up to 8 eV, the mean ε₂ of the transitions between bands has a local peak of 34 at 1.9 eV. For light polarised along a, the ε₂ of the transitions between bands is already over 1 at 0.3 eV, the lowest energy that is looked at, so no onset is given. A clear window, in which it stays under 1 just above the plasmon, is looked for only where the plasmon lies under 5 eV.", "At 633 nm, by axis, ε is 8.3 + 22i along a, 9.7 + 18i along b and −1.4 + 62i along c. Depending on the polarisation, it reflects 51% along a, 47% along b and 70% along c, a contrast of 24 points by the unrounded values.", "The absorption of a small sphere of it in water has no strong, clear peak between 0.5 and 5 eV, but rises to 41 μm² per μm³ by 5 eV. The sphere's plasmon needs ε₁ near −3.5 and a small ε₂.", "From 4.53 eV to 5.94 eV, ε₁ is negative for one polarisation and positive for another, and that is the widest of several such stretches. But to count as hyperbolic it has to be larger in size than ε₂ in both, and no such range is 0.05 eV wide. Within that stretch it comes nearest at 4.64 eV, where ε is 2.2 + 11i along a, 1.9 + 11i along b and −2.2 + 15i along c."]}, "run_times": {"this_property": ["r²SCAN single point with independent-particle optics (15 atoms, 400 k-points, 90 empty bands): 45 min on 4 vCPUs (AMD EPYC)."]}}